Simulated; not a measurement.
{"formula": "Sr4Fe3IrSi4", "space_group": "Pm", "property": "electric field gradients and quadrupole couplings", "method": {"name": "r²SCAN+rVV10", "program": "dft", "known_error": "These runs use the DFT code's usual PAW data, as the ground state did."}, "notes": ["The gradients are for atoms at rest. Vzz is the tensor's principal value of largest size. A coupling is the size of eQVzz/h, for the isotope's tabulated quadrupole moment Q (Stone, IAEA, INDC(NDS)-0833, 2021). A site's number counts its element's sites in the structure's order.", "Spin–orbit coupling is left out, which can move the gradients at and beside Ir. In our tests it moved some heavy elements' by next to nothing, and Bi's in Bi₂Se₃ by over half.", "The gradients are those of the magnetic state, whose order, uneven filling of the orbitals or slight distortion can give a site a gradient or an asymmetry that the structure's symmetry forbids. Where it makes a site's atoms differ, the largest is given. An NQR line leaves out the hyperfine field of that order, which would split it.", "The remaining notes are on the crystal's structure and ground state.", "r²SCAN puts the magnetic metals Cr, Fe and Co too low in energy beside many of their compounds, so one that has been made can seem unstable, most of all where that element is among its competing phases.", "r²SCAN+rVV10 can give a metal moments that are too large, or that the real one lacks, and can choose the wrong order."], "caution": "Some of these results are doubtful; see the notes after them.", "values": {"sites": {"Sr1": {"Vzz_1e21_V_per_m2": -3.02, "asymmetry": 0.26, "isotope": "87Sr", "quadrupole_coupling_size_MHz": 22.3, "highest_NQR_line_MHz": 3.69}, "Sr2": {"Vzz_1e21_V_per_m2": -2.06, "asymmetry": 0.24, "isotope": "87Sr", "quadrupole_coupling_size_MHz": 15.2, "highest_NQR_line_MHz": 2.52}, "Sr3": {"Vzz_1e21_V_per_m2": -2.21, "asymmetry": 0.1, "isotope": "87Sr", "quadrupole_coupling_size_MHz": 16.3, "highest_NQR_line_MHz": 2.71}, "Sr4": {"Vzz_1e21_V_per_m2": -3.18, "asymmetry": 0.1, "isotope": "87Sr", "quadrupole_coupling_size_MHz": 23.5, "highest_NQR_line_MHz": 3.91}, "Fe1": {"Vzz_1e21_V_per_m2": 0.54, "asymmetry": 0.52}, "Fe2": {"Vzz_1e21_V_per_m2": -1.62, "asymmetry": 0.11}, "Fe3": {"Vzz_1e21_V_per_m2": -0.59, "asymmetry": 0.33}, "Ir": {"Vzz_1e21_V_per_m2": 5.46, "asymmetry": 0.57, "Vzz_axis": "along c", "isotope": "191Ir", "quadrupole_coupling_size_MHz": 108, "highest_NQR_line_MHz": 56.7}, "Si1": {"Vzz_1e21_V_per_m2": -0.49, "asymmetry": 0.43}, "Si2": {"Vzz_1e21_V_per_m2": 1.52, "asymmetry": 0.31}, "Si3": {"Vzz_1e21_V_per_m2": 1.5, "asymmetry": 0.82}, "Si4": {"Vzz_1e21_V_per_m2": 1.68, "asymmetry": 0.26}}}, "structure": {"cell": {"a": 3.961, "b": 3.993, "c": 18.016, "beta": 90.45}, "sites": [["Sr", "1a", 0, 0, 0], ["Sr", "1a", 0.0204, 0, 0.5006], ["Sr", "1b", 0.494, 0.5, 0.8069], ["Sr", "1b", 0.5102, 0.5, 0.3053], ["Fe", "1a", 0.484, 0, 0.6525], ["Fe", "1a", 0.505, 0, 0.1502], ["Fe", "1b", 0.0308, 0.5, 0.6552], ["Ir", "1b", 0.0055, 0.5, 0.1523], ["Si", "1a", 0.0075, 0, 0.2231], ["Si", "1a", 0.9863, 0, 0.7263], ["Si", "1b", 0.5031, 0.5, 0.0801], ["Si", "1b", 0.5292, 0.5, 0.5818]], "relaxed_in": "r²SCAN+rVV10", "starting_structure": "a calculated one, made by putting other elements into a structure from the Materials Project or the Crystallography Open Database and relaxing it with the learned potential PET-OMat"}, "ground_state": {"method": "r²SCAN+rVV10", "program": "dft", "energy_above_hull_meV_per_atom": 114, "magnetic_order": "antiferromagnetic"}, "notes_on_the_results": {"notes": ["By Löwdin's projections in the DFT code, Ir's d orbitals hold 8.11 electrons, and dxy + dx²−y² − (dxz + dyz)/2 − dz² is −0.09, with z along the axis of Vzz. These counts move charge from anions to cations, so they compare only between sites with like neighbours, and to about 0.03 electron. A positive imbalance makes Vzz more positive, but uneven p orbitals, which aren't counted, often outweigh it.", "The gradient at Ir is less sure than the known error says.", "At Sr1, Sr2, Sr3, Sr4, Fe1, Fe2, Fe3, Si1, Si2, Si3 and Si4, a coarser mesh of k-points may change the gradient by up to a quarter, or by 0.04 × 10²¹ V/m² where it is small.", "Where the asymmetry is near 1, Vzz's sign and axis say little.", "The remaining notes are on the crystal's structure and ground state.", "The crystal's relaxation began in space group P-4m2 with 12 atoms in the primitive cell, and didn't keep that symmetry."]}, "run_times": {"this_property": ["r²SCAN+rVV10 single point with electric field gradients (24 atoms, 336 k-points, spin-polarised): 2.6 min on 16 vCPUs (AMD EPYC).", "r²SCAN+rVV10 single point with electric field gradients on a coarser k-mesh as a check (24 atoms, 160 k-points, spin-polarised): 2.5 min on 16 vCPUs (Intel Xeon).", "r²SCAN+rVV10 single point (24 atoms, 160 k-points, spin-polarised): 3.3 min on 16 vCPUs (AMD EPYC).", "Together these used 2.2 vCPU-hours."]}}